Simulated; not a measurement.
{"formula": "WSe2", "space_group": "P-6m2", "property": "Pockels effect", "method": {"name": "r²SCAN perturbation theory for χ⁽²⁾, the Raman tensors and the Born charges, and r²SCAN+rVV10 finite displacements for the vibrations at Γ, in a clamped cell at 0 K and at low optical frequency", "program": "The DFT code, with our own scripts for combining those by Veithen, Gonze and Ghosez's formula", "known_error": "In our tests on three crystals whose gaps in r²SCAN are under 1.5 eV, CdSe's r was 0.9 times the measured one, GaAs's 1.4 times, and CuCl's had the wrong sign."}, "notes": ["r is in Voigt's notation, with x along a and z along c. Symmetry gives the entries that aren't listed, and all change sign in the inverted crystal.", "Each largest value is over all polarisations of the light and directions of the field. The field's sense, which isn't given, is the one that makes r positive, and its parts' signs follow that.", "A field E changes the refractive index n by −n³rE/2.", "The values leave out spin–orbit coupling.", "The remaining notes are on the crystal's structure and ground state.", "The gap in r²SCAN+rVV10 is typically 20 to 30% too narrow, by our tests.", "With spin–orbit coupling a gap in r²SCAN+rVV10 is usually too narrow, so it needn't be nearer the real one than the gap without."], "structure": {"cell": {"a": 3.303, "c": 26.503}, "sites": [["W", "1a", 0, 0, 0], ["W", "1d", "1/3", "2/3", 0.5], ["W", "2g", 0, 0, 0.2517], ["Se", "2g", 0, 0, 0.4372], ["Se", "2h", "1/3", "2/3", 0.0628], ["Se", "2i", "2/3", "1/3", 0.1889], ["Se", "2i", "2/3", "1/3", 0.3145]], "relaxed_in": "r²SCAN+rVV10", "starting_structure": "a calculated one from the Open Quantum Materials Database"}, "values": {"largest_r_pm_per_V": 0.23, "largest_n3r_pm_per_V": 12.7, "largest_n3r_over_the_permittivity_along_the_field_pm_per_V": 0.89, "of_the_largest_r": {"light_polarised": "along a", "field": "at θ = 90° from z and φ = 90° from x", "electrons_part_pm_per_V": 0.19, "ions_part_pm_per_V": 0.04, "clamped_permittivity_along_the_field": 14.5, "vibrations_that_give_most": [{"frequency_cm-1": 248, "part_pm_per_V": 0.04, "kinetic_energy": "54% on Se and 46% on W"}]}, "of_the_largest_n3r_over_the_permittivity": {"light_polarised": "along a", "field": "at θ = 59° from z and φ = 90° from x", "refractive_index": 3.79, "r_pm_per_V": 0.2, "electrons_part_pm_per_V": 0.16, "ions_part_pm_per_V": 0.04, "clamped_permittivity_along_the_field": 12.3, "vibrations_that_give_most": [{"frequency_cm-1": 248, "part_pm_per_V": 0.04, "kinetic_energy": "54% on Se and 46% on W"}]}, "r_pm_per_V": {"r22": -0.23}, "electrons_parts_pm_per_V": {"r22": -0.19}, "ions_parts_pm_per_V": {"r22": -0.04}, "refractive_indices_for_light_polarised": {"across c": 3.79, "along c": 2.469}}, "measured": ["Measured on WSe2 (2H, P63/mmc): refractive index 4.35 (single crystal, in the basal plane, 298 K, long-wavelength limit, interference fringes).", "Measured on WSe2 (P63/mmc): refractive index 4.5 (at 589 nm, only one index listed).", "Measured on WSe2 (P63/mmc): refractive index 3.99 (at 1550 nm, in the basal plane, spectroscopic ellipsometry).", "Measured on WSe2 (P63/mmc): refractive index 4.5."], "ground_state": {"method": "r²SCAN+rVV10", "program": "dft", "energy_above_hull_meV_per_atom": 5, "magnetic_order": "none"}, "notes_on_the_results": {"notes": ["The electrons' response keeps r²SCAN's own gap, which is about 1.4 eV on its k-mesh, though a mesh can miss the band edges. The cell is clamped, as above its acoustic resonances, so the part that a piezoelectric strain adds is left out.", "The product n³r is largest for about the same light and field as r.", "The remaining notes are on the crystal's structure and ground state.", "The crystal lies 5 meV per atom above another structure of this formula, a measured one (COD 9012193) in space group P6_3/mmc."]}, "run_times": {"this_property": ["r²SCAN DFPT Raman tensors and χ⁽²⁾ with their ground state (12 atoms, 49 k-points, 392-point k-mesh for the density and further k-points of its own for the field's response): 4.3 min on 16 vCPUs (AMD EPYC).", "r²SCAN+rVV10 finite-difference Γ-point phonons with their ground state (12 atoms, 64 k-points): 52 s on 16 vCPUs (AMD EPYC).", "r²SCAN DFPT permittivity and Born charges with their ground state (12 atoms, 64 k-points, further k-points of its own for the field's response): 17 s on 16 vCPUs (AMD EPYC).", "Together these used 87 vCPU-minutes."]}}